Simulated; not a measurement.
{"film": "amorphous In–Zn oxide (In:Zn = 2:1)", "defect": "one added H", "method": "Plane-wave PAW DFT in VASP 6.6.1, with the potentials In_d, Ga_d_GW, Zn, O and H, at 450 eV, in a periodic amorphous cell of about 72 metal atoms, made self-consistent at the one k-point (¼, ¼, ¼). Each run begins with a rough one in PBEsol, which in a charged cell gives a BRMIX warning, as it starts from neutral atoms. Every run is a single point at a structure that r²SCAN relaxed in our DFT code, in a cell that a learned potential had quenched. A defect's structure is a minimum from a search about one site. It needn't be the lowest there, nor its charge the stable one. The cell has one defect for about 100 O, and a uniform background cancels any charge. Its O are matched to the perfect film's by the least movement, which also names any vacant site, and a distance from the defect is from the nearest of that site and its H. r²SCAN and LAK are meta-GGAs, and HSE06 is a screened hybrid. A shift is a core electron's binding energy, as XPS sees it, less its element's mean in the perfect cell. An initial-state shift has no hole, and is that of the depth of r²SCAN's 1s level, for the metals too. A shift with the hole comes from the cost in total energy of taking an electron from one atom's O 1s, In 3d, Ga 2p or Zn 2p shell and out of the cell, while the valence electrons relax, without spin, and the atoms and the other core electrons are held. That cost less the 1s level's depth is set against its mean over eight O, or two atoms of that metal, drawn at random from the perfect cell, and the difference is added to the initial-state shift. A defect's cell is aligned with the perfect one on the levels of the half of the atoms that lie furthest from the defect. The atoms described are any hydroxyl's O, the nearest metal to any H on metal and, where electrons are trapped, the nearby metal or pair of metals whose spheres gain most s electrons in r²SCAN. Beside an H, those must also match the metals that hold the electrons in our DFT code. If that leaves no O or no metal, the most changed one is added, which is that within 4 Å whose 1s level the defect moves most, up or down. In, Ga and Zn count as bonded to O within 2.65, 2.35 and 2.5 Å, and to H within 2.45, 2.2 and 2.25, and H to O within 1.3.", "film's_making": "The film is modelled by 8 cubic, periodic and stoichiometric cells of 168 atoms, with no surface and no hydrogen of their own. A learned potential cooled each from a melt, at 30 K/ps from 1,900 to 700 K, at no pressure. Most compositions were cooled more slowly, but those like this one then tend to crystallise. r²SCAN relaxed the cells to zero pressure, though a cube keeps a shear stress of about 1 GPa, and aged them: it put a vacancy (neutral, and +2) or a proton at each O, or a hydride beside each metal atom, relaxed, undid that and relaxed again, and kept any form that was over 0.04 eV lower with no O–O or metal–metal bond. A wider search can still find lower ones. A sputtered or ALD film isn't made so, and its structure may differ.", "known_errors": "An initial-state shift can have the wrong sign beside a defect: in our first 450 or so defects, r²SCAN's hole added 0.4 to 1.0 eV at a hydroxyl, and took 0.3 to 1.0 eV from a metal with trapped electrons, 0.2 ± 0.1 from a hydride's metal and 0.1 ± 0.2 from an O beside a vacancy. Beside a charged defect that was alone, with no free carriers, the shifts would be roughly 0.2 eV higher for each positive charge and lower for each negative one, which can be 100% of them, and that isn't added. The few drawn atoms leave the zero of the shifts with a hole unsure by about 0.04 eV, or 8% of a shift of 0.5 eV. In five defects' cells, a cutoff of 600 eV or four k-points moved r²SCAN's shifts by at most 0.01 eV, or 2% of their mean size. Between gases, such shifts were within about 5% of those of PySCF with all electrons, though each metal had only two or three gases. No larger cell was tried, and no second code has repeated a film.", "lab_check": "Against hydroxyls' measured O 1s shifts in eight crystalline hydroxides and oxyhydroxides, r²SCAN's were 14% (0.16 eV) off on average, mostly too small, which passes our bar of 25%. LAK's and HSE06's were 12% off. In amorphous InGaZnO₄, ZnGa₂O₄ and ZnAl₂O₄, seven separations of O 1s from a metal's line, less the same in that metal's own oxide, were 92% (0.23 eV) off in r²SCAN, which misses that bar, though the sources themselves scatter by 0.1 to 0.3 eV. The shifts of metal–metal bonds in GaSe and InSe had the right sign and were 33% too small, but are too few for a test. No shift at a vacancy or a hydride was checked.", "series": "XPS shifts: added H atoms in amorphous In–Zn oxide (In:Zn = 2:1)", "cell": {"name": "cell 7, site 78", "atoms_with_no_defect": "In48 Zn24 O96", "side_Å": 13.01, "film's_density_g/cm³": 6.48}, "charge": "−1", "hydrogen_is": "a hydroxyl", "atoms_within_4_Å_of_the_defect_or_described_below,_by_their_numbers_in_this_cell,_xyz_in_Å": "H 168: 0.00 0.00 0.00; O 104: 0.32 -0.57 0.74; O 106: -0.56 1.42 -0.94; Zn 69: 1.44 1.00 1.22; Zn 60: -1.48 -1.81 0.37; O 78: -1.55 -1.23 -1.65; In 32: -0.22 0.37 -2.71; In 22: 2.12 -1.84 0.16; O 122: 2.80 0.36 -0.04; O 136: -2.75 -0.33 0.82; In 29: -2.51 1.39 -0.45; O 151: 1.25 -1.13 -2.41; O 129: 0.26 -3.01 -0.16; O 130: 0.53 2.48 1.93; In 5: -0.09 -2.72 -2.23; Zn 68: 0.08 3.12 -1.78; O 156: 1.16 2.00 -3.02; In 28: 2.92 1.87 -1.61; O 123: 1.73 3.45 -0.79; In 17: -0.33 -1.94 3.48", "about_this_form": ["In r²SCAN this form's highest filled level lies over the conduction edge or within 0.3 eV of it, so in a larger cell the band may take its electrons.", "Its H is bonded as at charge +1, and metals nearby trap the two further electrons. Except in Ga-rich films with no In, such forms nearly always lie over their site's form at +1 in HSE06, even with the Fermi level at the conduction edge."], "atoms": [{"line": "O 1s of atom 104", "is": "a hydroxyl's O", "neighbours_(and_how_many_O_each_metal_has)": "Zn at 1.98 Å (4 O), Zn at 2.22 Å (5 O), In at 2.28 Å (6 O); H at 0.990 Å", "from_the_defect_Å": 0.99, "in_the_perfect_film": "Zn at 2.01 Å (4 O), In at 2.09 Å (4 O), Zn at 2.20 Å (5 O), In at 2.42 Å (6 O)", "moved_from_there_Å": 1.04, "initial-state_shift_in_r²SCAN_eV": 0.61, "of_which_the_change_from_the_perfect_film_eV": 0.24, "shift_with_the_hole_eV": {"r²SCAN": 1.1, "LAK": 1.15, "HSE06": 1.03}}, {"line": "In 3d of atom 17", "is": "a metal with a share of the trapped electrons", "neighbours": "O at 2.09, 2.12 and 2.16 Å; nearest metal Zn at 3.31 Å", "from_the_defect_Å": 3.99, "in_the_perfect_film": "O at 2.04, 2.07, 2.09 and 2.09 Å; nearest metal Zn at 3.32 Å", "moved_from_there_Å": 0.18, "s_electrons_gained_in_r²SCAN": 0.18, "initial-state_shift_in_r²SCAN_eV": 0.17, "of_which_the_change_from_the_perfect_film_eV": -0.14, "shift_with_the_hole_eV": {"r²SCAN": -1.08, "LAK": -1.15, "HSE06": -1.25}}], "other_atoms_within_4_Å": {"columns": "the atom (and its neighbours), its distance from the defect in Å, its initial-state shift in r²SCAN, and the change in that from the perfect film, in eV", "rows": ["O 106 (In2Zn) 1.79 0.29 0.13", "Zn 69 (4 O) 2.14 0.17 0.13", "Zn 60 (5 O) 2.36 0.06 0.12", "O 78 (In3Zn) 2.58 0.02 0.02", "In 32 (5 O) 2.74 -0.09 0.21", "In 22 (6 O) 2.82 0.88 0.13", "O 122 (In3Zn) 2.82 0.02 -0.06", "O 136 (In2Zn2) 2.89 0.05 -0.01", "In 29 (4 O) 2.90 0.39 0.04", "O 151 (In3) 2.93 0.25 0.36", "O 129 (In3Zn) 3.03 0.29 -0.10", "O 130 (In3Zn) 3.19 -0.05 0.05", "In 5 (5 O) 3.51 0.11 0.12", "Zn 68 (4 O) 3.60 0.06 0.08", "O 156 (In2Zn2) 3.80 -0.09 0.07", "In 28 (6 O) 3.83 -0.15 -0.08", "O 123 (In3Zn) 3.94 -0.04 0.03"]}, "initial-state_shifts_in_r²SCAN_of_the_cell's_95_O_other_than_a_hydroxyl's": {"mean_change_from_the_perfect_film_of_the_9_within_4_Å_eV": 0.05, "greatest_eV": {"here": 0.87, "at_the_same_sites_in_the_perfect_film": 0.89}, "number_over_+0.8_eV": {"here": 1, "at_the_same_sites_in_the_perfect_film": 1}}, "rough_addition_to_the_shifts_beside_the_defect_if_it_were_alone,_with_no_background_or_free_carriers,_as_a_point_charge_in_the_film's_calculated_static_permittivity_eV": -0.18, "mean_seconds_for_one_hole_on_16_vCPUs,_with_the_last_two_starting_from_r²SCAN's_orbitals": {"the start in PBEsol": 224, "r²SCAN": 474, "LAK": 438, "HSE06": 2069}, "run_times": ["r²SCAN ground state, with core levels and field gradients, in VASP, 2 runs (168 to 169 atoms): 581 to 639 s each on 16 vCPUs (AMD EPYC).", "single points with a core hole in r²SCAN, then LAK, then HSE06, in VASP, 2 runs (169 atoms): 3,043 to 3,370 s each on 16 vCPUs (AMD EPYC, Intel Xeon).", "LAK ground state, with core levels and field gradients, in VASP (169 atoms): 818 s on 16 vCPUs (Intel Xeon).", "HSE06 ground state, with core levels and field gradients, in VASP (169 atoms): 2,862 s on 16 vCPUs (Intel Xeon)."]}